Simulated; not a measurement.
{"formula": "YAgInSn", "space_group": "Pmmm", "property": "electric field gradients and quadrupole couplings", "method": {"name": "r²SCAN", "program": "dft", "known_error": "In our tests on 74 crystals, 83 quadrupole couplings of various elements lay typically 10% from the measured ones, and within 25% four times in five, though small ones can be far off."}, "notes": ["The gradients are for atoms at rest. Vzz is the tensor's principal value of largest size. A coupling is the size of eQVzz/h, for the isotope's tabulated quadrupole moment Q (Stone, IAEA, INDC(NDS)-0833, 2021).", "Spin–orbit coupling is left out, which can move the gradients at and beside In and Sn. In our tests it moved some heavy elements' by next to nothing, and Bi's in Bi₂Se₃ by over half.", "The remaining notes are on the crystal's structure and ground state.", "r²SCAN puts grey tin, the reference for Sn, about 0.1 eV per atom too far below white tin, the metal (against the real difference in Mehl et al., arXiv:2010.07168). So a metal's formation energy can be about 0.1 eV too high for each Sn atom, as our fit to measured intermetallics also finds, with a wide scatter. That changes its energy above the hull only where elemental Sn is a competing phase."], "caution": "Some of these results are doubtful; see the notes after them.", "structure": {"cell": {"a": 4.431, "b": 4.445, "c": 4.71}, "sites": [["Y", "1a", 0, 0, 0], ["Ag", "1d", 0.5, 0, 0.5], ["In", "1g", 0, 0.5, 0.5], ["Sn", "1f", 0.5, 0.5, 0]], "relaxed_in": "r²SCAN", "starting_structure": "a calculated one from the Alexandria database"}, "values": {"sites": {"Y": {"Vzz_1e21_V_per_m2": -1.47, "asymmetry": 0.46}, "Ag": {"Vzz_1e21_V_per_m2": 1.59, "asymmetry": 0.69}, "In": {"Vzz_1e21_V_per_m2": 10.7, "asymmetry": 0.64, "Vzz_axis": "along a", "isotope": "115In", "quadrupole_coupling_size_MHz": 199, "highest_NQR_line_MHz": 32.1}, "Sn": {"Vzz_1e21_V_per_m2": 23.3, "asymmetry": 0.3}}}, "ground_state": {"method": "r²SCAN", "program": "dft", "energy_above_hull_meV_per_atom": 52, "magnetic_order": "none"}, "notes_on_the_results": {"notes": ["By Löwdin's projections, In's p orbital along the axis of Vzz holds 0.62 electrons, and the two across it 0.80 each on average. These counts move charge from anions to cations, so they compare only between sites with like neighbours, and to about 0.03 electron. In our tests an imbalance of under 0.2 electron followed the gradient poorly.", "At Y, Ag and Sn, a coarser mesh of k-points may change the gradient by up to a quarter, or by 0.04 × 10²¹ V/m² where it is small."]}, "run_times": {"this_property": ["r²SCAN single point with electric field gradients, 2 runs (4 atoms): 12 s (4,056 k-points) and 28 s (10,944 k-points) on 16 vCPUs (AMD EPYC).", "r²SCAN single point (4 atoms, 2,304 k-points): 42 s on 4 vCPUs (AMD EPYC).", "Together these used 13 vCPU-minutes."]}}